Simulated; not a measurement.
{"title": "Re dissolved in RuTi", "series": ["Guests in RuTi, on the Ru site", "Guests in RuTi, on the Ti site", "Re in intermetallic compounds, on a host atom's site"], "method": "Plane-wave PAW DFT in our DFT code, in a neutral periodic cell of the ideal crystal, of fixed size, at 0 K, with no zero-point energy or spin–orbit coupling. The learned potential PET-OMat-S 1.0 proposed starting structures, and gives none of the values. r²SCAN relaxed them with quicker settings: a 2×2×2 k-mesh, a smearing of 0.2 eV, coarser grids, larger cores for a host's late metals, and plane waves that fade out around 390 eV. r²SCAN's energies are single points at those structures, on a 5×5×5 mesh (interpolated from a coarser one) with that cutoff at 450 eV and a search for lower electronic and magnetic states, and are extrapolated from a smearing of 0.1 eV to none. PBEsol, RPBE and optB86b-vdW gave single points on the coarse mesh, with spin only where r²SCAN has moments and with those structures stretched to each one's own lattice, and take r²SCAN's correction for the mesh.", "definitions": "A solution energy is that of putting one guest atom in the crystal, and is positive where that costs energy. The guest comes from hexagonal close-packed Re. A removed host atom goes to a reservoir at either of two limits. Each is where the host meets that pure element (hexagonal close-packed Ru; hexagonal close-packed Ti) or, if that comes first, where the other element's vacancies cost nothing. Each method has its own limits, which are named as in r²SCAN. These are outer bounds, which ignore antisites, the host's other compounds and any that the guest would form. A relaxation volume is by how much the defect would swell a free crystal, from the cell's pressure. The strain energy is roughly what that swelling would take off the solution energy, and hasn't been taken off. A route's highest saddle includes the making of any vacancy, and so is its activation energy in equilibrium, along its easiest direction. Routes and sites that aren't listed aren't compared, and may be lower.", "known_errors": "These solution energies haven't been checked against measurements. In compounds, activation energies were on average 51% off the measured ones, and 9 of 10 were too high. That misses our mark for the values. In tests, a final mesh 1.6 times as dense moved 9 solution energies by 0.03 eV on average (0.9% of their size, and 0.06 eV at most). Cells of twice the size moved 15 solution energies by 0.05 eV on average (1.4% of their size, and 0.19 eV at most). VASP in our DFT code's place moved 9 solution energies by 0.01 eV on average (0.3% of their size, and 0.03 eV at most).", "doubts": ["Some of these results are doubtful; see the notes after them."], "host": {"name": "RuTi", "structure": "CsCl type", "space_group": "Pm-3m (221)", "r²SCAN lattice constants, Å": [3.066, 3.066, 3.066], "r²SCAN bulk modulus, GPa": 229, "supercell": "108 sites, at least 13.01 Å from their images", "formation energy, eV per atom": {"r²SCAN": -0.85, "PBEsol": -0.75, "RPBE": -0.74, "optB86b-vdW": -0.76}, "r²SCAN mean Bader charges, e": {"Ru": -1.45, "Ti": 1.45}, "r²SCAN chemical potentials, in eV from the pure elements'": {"Ru-rich": {"Ru": 0.0, "Ti": -1.7}, "Ti-rich": {"Ru": -1.7, "Ti": 0.0}}}, "sites": {"on the Ru site": {"solution energy, eV": {"against pure Ru": {"r²SCAN": 0.5, "PBEsol": 0.45, "RPBE": 0.48, "optB86b-vdW": 0.41}, "Ru-rich": {"r²SCAN": 0.5, "PBEsol": 0.45, "RPBE": 0.48, "optB86b-vdW": 0.41}, "Ti-rich": {"r²SCAN": -1.2, "PBEsol": -1.06, "RPBE": -1.0, "optB86b-vdW": -1.12}}, "agreement": "r²SCAN, PBEsol, RPBE and optB86b-vdW put its value against pure Ru from 0.41 to 0.50 eV, a spread of 18% of r²SCAN's value.", "in r²SCAN": {"guest's nearest atoms' distances, Å": {"Ti": [2.65, 2.65, 2.65, 2.65, 2.65, 2.65, 2.65, 2.65], "Ru": [3.08, 3.08, 3.08, 3.08, 3.08, 3.08]}, "guest's Bader charge, e": -1.56, "guest's Bader volume, Å³": 21.2, "guest's moment, μB": 0.0, "relaxation volume, Å³": 1.3, "those distances in the perfect crystal, Å": {"Ti": [2.66, 2.66, 2.66, 2.66, 2.66, 2.66, 2.66, 2.66], "Ru": [3.07, 3.07, 3.07, 3.07, 3.07, 3.07]}, "guest's distance from the site, Å": 0.0, "largest move of a host atom, Å": 0.01, "strain energy of the fixed cell, eV": 0.0, "atoms around the guest (x y z from it, Å)": "Ti -1.53 -1.53 1.53; Ti -1.53 1.53 1.53; Ti -1.53 -1.53 -1.53; Ti 1.53 -1.53 1.53; Ti -1.53 1.53 -1.53; Ti 1.53 1.53 -1.53; Ti 1.53 -1.53 -1.53; Ti 1.53 1.53 1.53; Ru 0.00 0.00 -3.08; Ru 0.00 0.00 3.08; Ru -3.08 0.00 0.00; Ru 0.00 -3.08 0.00; Ru 0.00 3.08 0.00; Ru 3.08 0.00 0.00"}}, "on the Ti site": {"solution energy, eV": {"against pure Ti": {"r²SCAN": 2.59, "PBEsol": 2.39, "RPBE": 2.34, "optB86b-vdW": 2.4}, "Ru-rich": {"r²SCAN": 0.9, "PBEsol": 0.88, "RPBE": 0.86, "optB86b-vdW": 0.87}, "Ti-rich": {"r²SCAN": 2.59, "PBEsol": 2.39, "RPBE": 2.34, "optB86b-vdW": 2.4}}, "agreement": "r²SCAN, PBEsol, RPBE and optB86b-vdW put its value against pure Ti from 2.34 to 2.59 eV, a spread of 10% of r²SCAN's value.", "in r²SCAN": {"guest's nearest atoms' distances, Å": {"Ru": [2.67, 2.67, 2.67, 2.67, 2.67, 2.67, 2.67, 2.67], "Ti": [3.03, 3.03, 3.03, 3.03, 3.04, 3.04]}, "guest's Bader charge, e": -0.14, "guest's Bader volume, Å³": 16.5, "guest's moment, μB": 0.0, "relaxation volume, Å³": -0.9, "those distances in the perfect crystal, Å": {"Ru": [2.66, 2.66, 2.66, 2.66, 2.66, 2.66, 2.66, 2.66], "Ti": [3.07, 3.07, 3.07, 3.07, 3.07, 3.07]}, "guest's distance from the site, Å": 0.0, "largest move of a host atom, Å": 0.03, "strain energy of the fixed cell, eV": 0.0, "atoms around the guest (x y z from it, Å)": "Ru -1.54 -1.54 -1.54; Ru -1.54 -1.54 1.54; Ru 1.54 -1.54 -1.54; Ru -1.54 1.54 1.54; Ru -1.54 1.54 -1.54; Ru 1.54 1.54 -1.54; Ru 1.54 -1.54 1.54; Ru 1.54 1.54 1.54; Ti -3.03 0.00 0.00; Ti 0.00 -3.03 0.00; Ti 3.03 0.00 0.00; Ti 0.00 3.03 0.00; Ti 0.00 0.00 3.04; Ti 0.00 0.00 -3.04"}}}, "compared": {"Ru-rich": {"lowest of these sites": {"r²SCAN": "Ru site", "PBEsol": "Ru site", "RPBE": "Ru site", "optB86b-vdW": "Ru site"}, "each route's highest saddle over the guest on its lowest site, eV": {"by Ru vacancies": {"r²SCAN": 7.71, "PBEsol": 7.17, "RPBE": 6.8, "optB86b-vdW": 7.06}, "by Ti vacancies": {"r²SCAN": 5.91, "PBEsol": 6.1, "RPBE": 5.43, "optB86b-vdW": 5.7}}, "lowest of these routes": {"r²SCAN": "by Ti vacancies", "PBEsol": "by Ti vacancies", "RPBE": "by Ti vacancies", "optB86b-vdW": "by Ti vacancies"}}, "Ti-rich": {"lowest of these sites": {"r²SCAN": "Ru site", "PBEsol": "Ru site", "RPBE": "Ru site", "optB86b-vdW": "Ru site"}, "each route's highest saddle over the guest on its lowest site, eV": {"by Ru vacancies": {"r²SCAN": 6.01, "PBEsol": 5.66, "RPBE": 5.32, "optB86b-vdW": 5.53}, "by Ti vacancies": {"r²SCAN": 11.0, "PBEsol": 10.63, "RPBE": 9.87, "optB86b-vdW": 10.29}}, "lowest of these routes": {"r²SCAN": "by Ru vacancies", "PBEsol": "by Ru vacancies", "RPBE": "by Ru vacancies", "optB86b-vdW": "by Ru vacancies"}}}, "notes_on_the_results": {"doubts": ["In r²SCAN the guest and a vacancy on the Ti sites still attract by 0.21 eV when 5.31 Å apart. If that comes from the cell's size, that site's solution, binding and activation energies are off by up to as much.", "The route by Ti vacancies has doubts, which its own record lists."]}, "run_times": ["r²SCAN relaxation of the perfect supercell, in our DFT code (108 atoms): 68 s on 16 vCPUs (AMD EPYC).", "r²SCAN single points at the full cutoff, on the fine mesh with a search for lower electronic states, and on the coarse mesh, in our DFT code (108 atoms): 961 s on 16 vCPUs (AMD EPYC).", "single points in PBEsol, RPBE, optB86b-vdW, in our DFT code (108 atoms): 217 s on 8 vCPUs (AMD EPYC).", "relaxations of a reference crystal or molecule in each functional, in our DFT code, 8 runs (2 atoms): 6 to 14 s each on 8 vCPUs (AMD EPYC).", "a search for single sites' forms with the learned potential PET-OMat-S 1.0, which only proposes structures, 2 runs (108 atoms): 29 s each on 4 vCPUs (Intel Xeon).", "r²SCAN relaxations of one site, in our DFT code, 2 runs (108 atoms): 318 to 397 s each on 8 vCPUs (AMD EPYC 9755).", "r²SCAN single points at the full cutoff, on the fine mesh with a search for lower electronic states, and on the coarse mesh, in our DFT code, 2 runs (108 atoms): 44 to 47 s each on one H100.", "single points in PBEsol, RPBE, optB86b-vdW, in our DFT code, 2 runs (108 atoms): 12 s each on one H100."]}